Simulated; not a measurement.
{"title": "HF breaking the Si–O back bond of (*O)₂SiF₂, with H₂O as the proton's relay, on α-cristobalite SiO₂(101) with 4.9 NH₂ per nm² (after 1 HF)", "sort": "cleavage of a back bond", "process": "chemical etching, by neutral molecules or atoms in a vacuum, with no ions, light or solvent", "equation": "(*O)₂SiF₂ + HF(g) + H₂O(g) → (*O)SiF₃ + *OH + H₂O(g)", "notation": "A star marks an atom that is bound to the rest of the solid, a dot a dangling bond, and (g) one molecule or atom in the gas.", "surface": "α-cristobalite SiO₂(101) with 4.9 NH₂ per nm². On the reacting Si atom, F took the place of NH₂. The surface had already been through (*O)₃SiF + HF(g) → (*O)₂SiF₂ + *OH. Each earlier step gave the lowest such product that a search found, whatever its barrier.", "molecules": ["HF, hydrogen fluoride", "H₂O, water"], "series": [{"series": "A molecule breaks one of a surface atom's bonds (the etchant: HF; the surface: α-cristobalite SiO₂(101) with 4.9 NH₂ per nm²; the site: 1; the bond: to *O (a back bond); the atom's end groups: F₂; the atom's bonds to the solid: 2; the earlier steps: 1 × HF)", "what_changes": "the proton's relay", "here": "H₂O"}, {"series": "A molecule breaks one of a surface atom's bonds (the etchant: HF; the proton's relay: H₂O; the atom's end groups: F₂; the atom's bonds to the solid: 2; the earlier steps: 1 × HF; the kind of bond: one to the solid)", "what_changes": "the surface and its site, and where an atom has unlike bonds the one that breaks", "here": "α-cristobalite SiO₂(101) with 4.9 NH₂ per nm²; site 1; (*O)₂SiF₂; bond to *O (a back bond)"}, {"series": "A molecule breaks one of a surface atom's bonds (the etchant: HF; the proton's relay: H₂O; the surface: α-cristobalite SiO₂(101) with 4.9 NH₂ per nm²; the site: 1; the atom's end groups at first: F; the kind of bond: one to the solid; the earlier steps' gas: HF)", "what_changes": "the number of earlier steps on that atom", "here": "1, (*O)₂SiF₂, bond to *O (a back bond)"}], "method": {"slab": "The slab was cut from the bulk crystal, with two sheets of tetrahedra. Its lowest layers are held at the bulk's places, and their cut bonds are capped with H. Its top was annealed with the learned potential PET-MAD-S 1.6, and r²SCAN+rVV10 then chose among several forms. For this record DFT relaxed all but the 40 held atoms of the slab's 120 (Si₃₂N₇H₂₃O₅₆F₂), in a periodic cell of 12.86 by 12.86 Å at 99° (1.63 nm²) that is 25 Å high. The cell's sides and the held atoms' places were set beforehand, with our DFT code, another plane-wave PAW code.", "dft": "Plane-wave PAW DFT in VASP 6.6.1, with a cutoff of 500 eV, the Γ point alone, Gaussian smearing of 0.01 eV and a dipole correction. Each gas is one molecule in a box, at the same cutoff. The PAW datasets are VASP's F_GW_new, H_GW, N_GW_new, O_GW_new and Si, whose projectors are applied in real space on slabs. Structures were converged on r²SCAN+rVV10's own forces, to 0.03 eV/Å unless a doubt says otherwise, by our optimiser, in which a learned potential only chooses the next point. Each energy is then a single point from a fresh start, with its total moment held at a whole number. Where a closed shell on a slab had orbitals that polarise easily, or a narrow gap, a start with opposed moments was tried too, and a triplet if that won, if the gap was narrow or, in r²SCAN+rVV10, if one atom had filled and empty levels close together. A molecule with a small gap was tried at other total moments. Other methods began from r²SCAN+rVV10's moments, and on a slab kept an open shell's total. The lowest state is given, and that search can miss a lower one. The values in HSE06-D3(BJ), rev-vdW-DF2 and RPBE are such single points on r²SCAN+rVV10's structures, and not those methods' own minima or saddles. RPBE has no dispersion term, so can put a state that dispersion binds, as it does a large adsorbed molecule, far too high. Short launches in RPBE start each run, seed its spins, and print the charges of r²SCAN+rVV10's orbitals, which they then hold still. Their energies and forces, of which VASP can warn, aren't used. HSE06's exact exchange is on VASP's coarser grid (PRECFOCK = Fast), which by an estimate puts about 1% of such cases off by 0.02 to 0.05 eV, or over 10% of a small value.", "search": "Paths were searched with the potential PET-MAD (PET-MAD-S 1.6, learned from r²SCAN without spin), with D3(BJ) added. From 2 choices of reacting atoms it relaxed 179 poses with the bonds half made, tried to climb from 30 of them to saddles, and drove the bonds from 16 other starts, and found 13 paths, repeats included. 2 of the lowest paths were then tried in DFT. The record gives one that runs downhill from the gas if there is one, and otherwise the lowest, preferring those without side reactions. Each saddle has a negative curvature in DFT, and was followed down on both sides. A lower path, or another reaction altogether, may exist. Any barrier between the gas and the path's start wasn't searched for in DFT. Beside those counts, a second search from 40 new starts, with another learned potential, offered DFT no further path. The lowest product was also sought by a second search, from new starts. Adsorbed forms were then sought again, by 350 relaxations on PET-MAD, this time also keeping those in which a proton passes to a base. Some began on the nearby NH₂ groups, which was only tried for hydrogen halides. DFT relaxed none of the new forms.", "clusters": "A value “on a cluster” is the slab's in HSE06-D3(BJ), plus the named method's less HSE06-D3(BJ)'s on H11F3O4Si3, which is cut from each structure around the reacting atoms, with H on its 7 cut bonds. A gas is its own cluster. Those runs are PySCF's, all-electron and scalar-relativistic (X2C), with density fitting and no counterpoise correction. The functionals are in x2c-TZVPPall with added diffuse functions, and the VV10 and rVV10 terms are evaluated on densities that were converged without them. CCSD(T) is on restricted Hartree–Fock orbitals in x2c-TZVPPall, with a frozen core, and without the empty natural orbitals that MP2 and HSE06 hardly fill. MP2 adds those orbitals and the step to x2c-QZVPPall with diffuse functions, without extrapolating. Whatever the cluster leaves out, such as most of a molecule's binding by dispersion, stays the hybrid's. As a test of the cut, the change from r²SCAN+rVV10 to HSE06-D3(BJ) in the barrier differs by 0.06 eV between cluster and slab, or 5% of that value. In six steps of deposition, ωB97M-V's values on a cluster lay a mean 0.07 eV (6%) from its values on the whole slab in our DFT code, mostly binding more, and 0.19 eV (25%) for one adsorption.", "zero_point_terms": "They are harmonic, from the vibrations of 11 atoms at and around the reacting bonds, with all the others held. DFT's are from central differences of 0.03 Å, which soften the turning of an X–H, so that a free H₂'s or HF's reads up to about 200i cm⁻¹. "}, "known_errors": ["Where 17 saddles from the same search were set against experiments, mostly for small molecules on silicon and metals, r²SCAN+rVV10's energy from the gas was off by 0.38 eV on average (70% of their mean size), and too low in 16. Against seven measured activation energies of eliminations from silanes, halodisilanes and germanes in the gas, r²SCAN+rVV10 with zero-point terms was off by 0.18 eV on average (8%), and missed our mark on the changes between like reactions (0.28 eV off, or about 100% of their mean size). On those molecules ωB97M-V (7%) and CCSD(T) (5%) met our marks. The highest step of one atom's removal didn't predict the measured activation energies of eight whole etches of Si and SiO₂, and missed our mark. Three of those, all by halogens or their atoms, had a stage for which no path to a stable product was found, and the other five were off by 0.8 eV on average (about 80%). These checks, and any counts of repeated searches, are from calculations in our DFT code, another code. The quickest 26 of 28 steps that were searched afresh in both codes had the same sort of outcome, though in one a search found only a part of the path. Their r²SCAN+rVV10 barriers and other energies differed by a mean 0.018 eV (under 2%), and by at most 0.05 eV but for two reaction energies (0.13 and 0.28 eV), whose searches probably found different products. The other 2 weren't compared.", "In a random 44 steps with a whole barrier, a harder search from another seed moved that by a mean 0.04 eV (3%), and lowered no highest saddle by over 0.05 eV, but in two it found only a barrier 0.3 or 0.5 eV (5 or 48%) higher. Of eight with a partial or stray path, it lowered one by 1.05 eV (75% of those barriers' mean). Of 11 with no barrier, it gave a saddle in one. ", "Energies are electronic ones, extrapolated to no smearing, with no zero-point, thermal or entropy terms and no spin–orbit coupling. They hold for this slab and coverage, and the slab's size wasn't varied for this case.", "A lower adsorbed form may still lie nearby. ", "A surface that earlier steps prepared may not be in its lowest form. "], "doubts": ["Some of these results are doubtful; see the notes after them."], "reacting_bonds": {"mechanism_searched": "The reacting Si atom gains F, and the O atom from which it parts gains H. The proton goes by way of H₂O, which takes it and gives up one of its own.", "site_and_mechanism": "by a relay", "bonds_to_form": ["Si81–F121", "O123–H122", "O85–H124"], "bonds_to_break": ["F121–H122", "O123–H124", "Si81–O85"]}, "outcome": "Two saddles were found on the path.", "values": [{"quantity": "barrier"}, {"quantity": "saddle's energy from the gas"}, {"quantity": "reverse barrier"}, {"quantity": "adsorption energy", "definition": "The energy of the adsorbed complex less that of the reactants apart. It's negative where the gas binds, before it reacts. Only places near the reacting sites were searched.", "eV": {"r²SCAN+rVV10": -1.34, "CCSD(T) on a cluster": -1.16, "HSE06-D3(BJ)": -1.26, "rev-vdW-DF2": -1.27, "RPBE": -0.72, "ωB97M-V on a cluster": -1.2}, "agreement": "The slab's 3 methods with dispersion agree on the sign, and span 0.08 eV, or 6% of r²SCAN+rVV10's value. RPBE, without dispersion, has the same sign as r²SCAN+rVV10.", "zero_point_term_to_add_eV": {"r²SCAN+rVV10": 0.18}}, {"quantity": "reaction energy", "definition": "The energy of the products apart less that of the reactants apart. It's negative where the step releases energy. The surface after was relaxed from this path's end, and may not be in its lowest form.", "eV": {"r²SCAN+rVV10": -0.32, "CCSD(T) on a cluster": -0.14, "HSE06-D3(BJ)": -0.14, "rev-vdW-DF2": -0.19, "RPBE": 0.17, "ωB97M-V on a cluster": -0.19}, "agreement": "The slab's 3 methods with dispersion agree on the sign, and span 0.18 eV, or 56% of r²SCAN+rVV10's value. RPBE, without dispersion, has the opposite sign to r²SCAN+rVV10.", "zero_point_term_to_add_eV": {"r²SCAN+rVV10": 0.11}}, {"quantity": "reaction energy to the lowest product found", "definition": "The same equation's energy, to the lowest product of a separate search over sites and conformers, which a learned potential proposed and DFT relaxed. No path to that product was calculated. This case's series take this value. Its route or site: by a relay. In it O78 is bonded to H124 and Si54; Si81 is bonded to F121, F118, F119 and O85; F121 is bonded to Si81; H124 is bonded to O78.", "eV": {"r²SCAN+rVV10": -0.5, "HSE06-D3(BJ)": -0.4, "rev-vdW-DF2": -0.44, "RPBE": -0.27}, "agreement": "The slab's 3 methods with dispersion agree on the sign, and span 0.10 eV, or 20% of r²SCAN+rVV10's value. RPBE, without dispersion, has the same sign as r²SCAN+rVV10."}, {"quantity": "reaction energy before anything leaves", "definition": "The energy of the path's end less that of the reactants apart.", "eV": {"r²SCAN+rVV10": -1.01, "CCSD(T) on a cluster": -0.73, "HSE06-D3(BJ)": -0.76, "rev-vdW-DF2": -0.79, "RPBE": -0.03, "ωB97M-V on a cluster": -0.79}, "agreement": "The slab's 3 methods with dispersion agree on the sign, and span 0.25 eV, or 25% of r²SCAN+rVV10's value.", "zero_point_term_to_add_eV": {"r²SCAN+rVV10": 0.21}}, {"quantity": "desorption energy of what leaves", "definition": "The energy of the products apart less that of the path's end. It includes the surface's relaxation afterwards, and no barrier to it was searched for. In r²SCAN+rVV10 its surface after the step lies 0.18 eV above the lowest product found, so a better way to the gas may need up to that much less.", "eV": {"r²SCAN+rVV10": 0.69, "CCSD(T) on a cluster": 0.58, "HSE06-D3(BJ)": 0.62, "rev-vdW-DF2": 0.6, "RPBE": 0.2, "ωB97M-V on a cluster": 0.6}, "agreement": "The slab's 3 methods with dispersion agree on the sign, and span 0.09 eV, or 13% of r²SCAN+rVV10's value. RPBE, without dispersion, has the same sign as r²SCAN+rVV10.", "zero_point_term_to_add_eV": {"r²SCAN+rVV10": -0.1}}], "notes": ["Where two minima follow each other on the path, the saddle between them wasn't located. They can differ in conformation or in bonding."], "states": {"about": "All of these are r²SCAN+rVV10's, unless a key names another method. An atom's number is its place in the cell, and a bonded neighbour is any atom within about 1.3 times the sum of the covalent radii, which at a saddle can be a mere contact. Energies count from the surface before the step, with any arriving gas far away. An imaginary wavenumber is from DFT's curvature along a direction that the optimiser's model gave, so its size is roughly a lower limit. Stiff vibrations are the harmonic ones above 1300 cm⁻¹, of the atoms around the reacting bonds alone. A slab's gap and edges are those of the whole thin slab at its k-points, surface states and underside included, so they aren't the material's own. Where a molecule has no bound empty level, its LUMO is a state of its box. The dipole is the whole cell's, and is positive where its positive end is on top. Bader's charges are from VASP's smooth valence density, in basins that critic2 found, and in tests lay up to 0.23 e from those of our DFT code (about 6% of Si's, and 10% of H's). ", "in_order": [{"state": "the surface before the step", "is": "a minimum", "lengths_Å": {"Si81–O85": 1.59}, "bonded_neighbours_Å": {"Si81": "F119 1.58, F118 1.59, O78 1.59, O85 1.59", "O85": "Si81 1.59, Si61 1.62"}, "bader_charges_e": {"Si81": 3.28, "O85": -1.62}, "gap_eV": {"r²SCAN+rVV10": 5.37, "HSE06-D3(BJ)": 6.05}, "band_edges_from_the_vacuum_eV": {"r²SCAN+rVV10": {"highest_filled": -6.1, "lowest_empty": -0.73}, "HSE06-D3(BJ)": {"highest_filled": -6.88, "lowest_empty": -0.83}}, "dipole_e_Å": 0.83, "angles_deg": {"Si81–O85–Si61": 147}}, {"state": "the first arriving gas", "is": "a molecule of HF", "lengths_Å": {"F121–H122": 0.92}, "stiff_vibrations_per_cm": [4055], "bonded_neighbours_Å": {"F121": "H122 0.92", "H122": "F121 0.92"}, "bader_charges_e": {"F121": -0.77, "H122": 0.77}, "homo_lumo_gap_eV": {"r²SCAN+rVV10": 9.72, "HSE06-D3(BJ)": 10.73}}, {"state": "the second arriving gas", "is": "a molecule of H₂O", "lengths_Å": {"O123–H124": 0.96}, "stiff_vibrations_per_cm": [1629, 3778, 3882], "bonded_neighbours_Å": {"O123": "H124 0.96, H125 0.96", "H124": "O123 0.96"}, "bader_charges_e": {"O123": -1.25, "H124": 0.62}, "homo_lumo_gap_eV": {"r²SCAN+rVV10": 7.19, "HSE06-D3(BJ)": 7.95}}, {"state": "the adsorbed complex", "is": "a minimum off the path, the lowest that was found with the gas whole, which may lie at another site", "energy_eV": -1.34, "lengths_Å": {"O123–H122": 1.46, "F121–H122": 0.99, "O123–H124": 0.97, "H125–N100": 1.83, "F121–H106": 1.85}, "stiff_vibrations_per_cm": [1680, 2682, 3191, 3701], "bonded_neighbours_Å": {"N100": "H108 1.02, H104 1.03, Si76 1.72", "H106": "N98 1.02", "F121": "H122 0.99", "H122": "F121 0.99", "O123": "H124 0.97, H125 0.99", "H124": "O123 0.97", "H125": "O123 0.99"}, "bader_charges_e": {"N100": -1.69, "H106": 0.52, "F121": -0.81, "H122": 0.74, "O123": -1.31, "H124": 0.64, "H125": 0.67, "sum over the atoms from the gas": -0.06}, "gap_eV": {"r²SCAN+rVV10": 5.54, "HSE06-D3(BJ)": 6.36}, "dipole_e_Å": 0.32}, {"state": "the path's start", "is": "a minimum", "energy_eV": -1.11, "lengths_Å": {"Si81–F121": 6.08, "O123–H122": 1.57, "O85–H124": 2.73, "F121–H122": 0.96, "O123–H124": 0.97, "Si81–O85": 1.59}}, {"state": "saddle 1", "is": "a saddle", "energy_eV": -0.19, "lengths_Å": {"Si81–F121": 1.88, "O123–H122": 1.18, "O85–H124": 1.57, "F121–H122": 1.17, "O123–H124": 1.03, "Si81–O85": 1.75}, "angles_deg": {"H122–F121–Si81": 107, "O85–Si81–F121": 85, "F121–H122–O123": 161, "H124–O123–H122": 88, "O123–H124–O85": 150, "Si81–O85–H124": 105}, "stiff_vibrations_per_cm": [1303, 1482, 1615, 1716, 2786, 3737], "bonded_neighbours_Å": {"Si81": "F118 1.65, F119 1.65, F121 1.88, O78 1.66, O85 1.75, O57 2.00", "O85": "Si61 1.62, Si81 1.75", "F121": "H122 1.17, Si81 1.88", "H122": "F121 1.17, O123 1.18", "O123": "H125 0.97, H124 1.03, H122 1.18", "H124": "O123 1.03"}, "bader_charges_e": {"Si81": 3.3, "O85": -1.59, "F121": -0.81, "H122": 0.7, "O123": -1.26, "H124": 0.68}, "gap_eV": {"r²SCAN+rVV10": 4.95, "HSE06-D3(BJ)": 5.58}, "dipole_e_Å": 0.92, "other_bonds_since_the_reactants": "O57–Si81 formed"}, {"state": "intermediate 1", "is": "a minimum", "energy_eV": -0.59, "lengths_Å": {"Si81–F121": 1.67, "O123–H122": 0.98, "O85–H124": 1.01, "F121–H122": 1.85, "O123–H124": 1.61, "Si81–O85": 1.96}, "other_bonds_since_the_reactants": "O57–Si81 formed"}, {"state": "intermediate 2", "is": "a minimum", "energy_eV": -0.96, "lengths_Å": {"Si81–F121": 1.6, "O123–H122": 0.97, "O85–H124": 1.01, "F121–H122": 3.87, "O123–H124": 1.63, "Si81–O85": 2.08}}, {"state": "saddle 2", "is": "a saddle", "energy_eV": -0.44, "lengths_Å": {"Si81–F121": 1.58, "O123–H122": 0.97, "O85–H124": 0.98, "F121–H122": 3.43, "O123–H124": 1.84, "Si81–O85": 2.77}, "angles_deg": {"H122–F121–Si81": 149, "O85–Si81–F121": 62, "F121–H122–O123": 51, "H124–O123–H122": 111, "O123–H124–O85": 170, "Si81–O85–H124": 94}, "stiff_vibrations_per_cm": [1663, 3390, 3636, 3780], "bonded_neighbours_Å": {"Si81": "F121 1.58, F118 1.59, F119 1.59, O78 1.60", "O85": "H124 0.98, Si61 1.62", "F121": "Si81 1.58", "H122": "O123 0.97", "O123": "H125 0.97, H122 0.97", "H124": "O85 0.98"}, "bader_charges_e": {"Si81": 3.27, "O85": -1.48, "F121": -0.84, "H122": 0.64, "O123": -1.29, "H124": 0.67}, "gap_eV": {"r²SCAN+rVV10": 5.12, "HSE06-D3(BJ)": 5.86}, "dipole_e_Å": 0.69}, {"state": "the path's end", "is": "a minimum", "energy_eV": -1.01, "lengths_Å": {"Si81–F121": 1.58, "O123–H122": 0.97, "O85–H124": 0.99, "F121–H122": 5.0, "O123–H124": 1.76, "Si81–O85": 2.67}, "stiff_vibrations_per_cm": [1662, 3270, 3655, 3725], "bonded_neighbours_Å": {"Si81": "F119 1.57, F121 1.58, F118 1.59, O78 1.59", "O85": "H124 0.99, Si61 1.63", "F121": "Si81 1.58", "H122": "O123 0.97", "O123": "H125 0.97, H122 0.97", "H124": "O85 0.99"}, "bader_charges_e": {"Si81": 3.28, "O85": -1.49, "F121": -0.84, "H122": 0.65, "O123": -1.3, "H124": 0.68}, "gap_eV": {"r²SCAN+rVV10": 5.15, "HSE06-D3(BJ)": 5.85}, "dipole_e_Å": 0.83}, {"state": "the surface after the step", "is": "a minimum", "lengths_Å": {"Si81–F121": 1.57, "O85–H124": 0.97, "Si81–O85": 2.71}, "stiff_vibrations_per_cm": [3697], "bonded_neighbours_Å": {"Si81": "F119 1.57, F121 1.57, F118 1.58, O78 1.59", "O85": "H124 0.97, Si61 1.63", "F121": "Si81 1.57", "H124": "O85 0.97"}, "bader_charges_e": {"Si81": 3.28, "O85": -1.47, "F121": -0.84, "H124": 0.67}, "gap_eV": {"r²SCAN+rVV10": 5.23, "HSE06-D3(BJ)": 5.92}, "band_edges_from_the_vacuum_eV": {"r²SCAN+rVV10": {"highest_filled": -6.03, "lowest_empty": -0.81}, "HSE06-D3(BJ)": {"highest_filled": -6.81, "lowest_empty": -0.89}}, "dipole_e_Å": 0.82}, {"state": "the leaving gas", "is": "a molecule of H₂O", "lengths_Å": {"O123–H122": 0.96}, "stiff_vibrations_per_cm": [1637, 3782, 3886], "bonded_neighbours_Å": {"H122": "O123 0.96", "O123": "H125 0.96, H122 0.96"}, "bader_charges_e": {"H122": 0.61, "O123": -1.23}, "homo_lumo_gap_eV": {"r²SCAN+rVV10": 7.2, "HSE06-D3(BJ)": 7.96}}]}, "structures": {"about": "Positions in Å of the reacting groups and the atoms that hold them, with the vacuum along +z. The minima and saddles are r²SCAN+rVV10's. The slab is periodic in its plane, so two bonded atoms may be printed a cell apart.", "the path's start": "O57 5.26 11.17 11.52; Si61 7.39 14.14 11.84; O78 3.69 13.30 12.44; Si81 4.88 13.24 13.48; O85 6.33 13.52 12.89; F118 4.58 14.33 14.60; F119 4.97 11.88 14.29; F121 9.49 10.39 16.23; H122 9.01 10.99 15.65; O123 8.16 11.95 14.76; H124 8.33 11.92 13.80; H125 7.21 11.77 14.82", "saddle 1": "O57 5.59 11.37 11.65; Si61 7.40 14.05 11.85; O78 4.01 13.27 12.32; Si81 5.04 12.39 13.28; O85 6.45 13.37 12.96; F118 4.76 13.13 14.72; F119 4.02 11.11 13.54; F121 6.23 11.27 14.19; H122 6.94 11.97 14.82; O123 7.49 12.93 15.21; H124 7.22 13.39 14.33; H125 6.88 13.30 15.86", "saddle 2": "O57 5.25 11.09 11.55; Si61 7.58 14.14 11.75; O78 3.88 13.10 12.47; Si81 4.36 12.29 13.76; O85 6.72 13.53 12.98; F118 4.08 13.26 14.98; F119 3.42 11.03 13.97; F121 5.73 11.61 14.17; H122 9.15 11.61 14.01; O123 8.56 12.13 14.58; H124 7.28 12.98 13.57; H125 8.04 11.45 15.02", "the path's end": "O57 5.17 10.82 11.71; Si61 7.54 13.92 11.76; O78 3.83 13.21 12.47; Si81 4.35 13.27 13.97; O85 6.70 12.94 12.74; F118 3.14 13.44 14.98; F119 5.04 11.96 14.49; F121 5.23 14.54 14.29; H122 9.19 11.50 13.95; O123 8.49 11.87 14.52; H124 7.26 12.48 13.41; H125 8.14 11.07 14.94"}, "notes_on_the_results": {"doubts": ["Its top sheet keeps the crystal's tilts. In r²SCAN+rVV10 another pattern of tilts is lower, by 9 meV for each NH₂."]}, "run_times": ["search for the lowest product with the learned potential PET-MAD and D3(BJ), 3 runs (120 to 125 atoms): 547 to 725 s each on 16 vCPUs (AMD EPYC).", "relaxations with the learned potential PET-MAD and D3(BJ) (120 atoms): 825 s on 8 vCPUs (AMD EPYC).", "search for the step's paths with the learned potential PET-MAD and D3(BJ) (125 atoms): 9,128 s on 16 vCPUs (AMD EPYC).", "starts for a second search with the learned potential PET-MAD and D3(BJ) (125 atoms): 465 s on 8 vCPUs (AMD EPYC).", "searches for saddles and their ends with a learned potential, and not DFT (125 atoms): 200 s on one shared H100.", "first guesses at the step's saddles with the learned potential PET-MAD and D3(BJ) (122 atoms): 376 s on 16 vCPUs (Intel Xeon).", "relaxations with a learned potential, and not DFT (122 atoms): 90 s on one shared H100.", "checks of the proposed structures with the learned potential PET-MAD and D3(BJ) (122 atoms): 33 s on 8 vCPUs (AMD EPYC).", "search for adsorbed complexes with the learned potential PET-MAD and D3(BJ), 3 runs (125 atoms): 535 to 851 s each on 16 vCPUs (AMD EPYC, Intel Xeon).", "single points of a molecule or a capped cluster in HSE06-D3(BJ), ωB97M-V, r²SCAN+rVV10, in a triple-zeta basis, in PySCF, 9 runs (2 to 21 atoms): 9 to 242 s each on 8 vCPUs (AMD EPYC, Intel Xeon).", "CCSD(T) of a molecule or a capped cluster in a triple-zeta basis, with MP2 in a quadruple-zeta one, in PySCF, 6 runs (16 to 21 atoms): 288 to 1,547 s each on 16 vCPUs (AMD EPYC, Intel Xeon).", "CCSD(T) of a molecule or a capped cluster in a triple-zeta basis, with MP2 in a quadruple-zeta one, in PySCF, 3 runs (2 to 3 atoms): 6 to 10 s each on 8 vCPUs (AMD EPYC)."]}